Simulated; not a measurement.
{"series": "Ions by the loss of Me from GaMe(OH)ₙ, in the gas", "what_changes": "the number of OH ligands, n", "about": "These values are gathered from the members' own records, and the series may have further members that aren't given here. A pair of members is compared in the methods that have both. The methods disagree on it if two put it in opposite orders, each by more than any stated margin, and it's otherwise too close to tell if one is within that margin. Signs are counted likewise. A percentage is null where the mean size is within the margin. Agreement between methods doesn't show that they're right.", "quantities": [{"quantity": "the threshold at 0 K of dissociative attachment, with the electron on what is lost, in eV", "methods_and_checks": ["A threshold is the least energy that an electron has to bring for the parts at rest, with no barrier or resonance calculated, and a negative one means that the step gives out energy. Single points in PySCF, in a triple-zeta basis with diffuse functions (quadruple zeta for CCSD(T)), on ωB97X-D3(BJ) structures, with a shared spin–orbit shift and, unless the value is vertical, zero-point energy. A member may never have been made. Each ion has the lowest form that any start reached. Other isomers weren't searched for, and may lie lower. Thresholds of attachment aren't checked against measurements."], "members": [{"member": "e⁻ + GaMe → Ga + CH3⁻", "ωB97M-V": 2.62, "PBE0-D3(BJ)": 2.68, "r²SCAN-D4": 2.62, "B2GP-PLYP-D3(BJ)": 2.68, "CCSD(T)": 2.61}, {"member": "e⁻ + GaMe(OH) → Ga(OH) + CH3⁻", "ωB97M-V": 0.8, "PBE0-D3(BJ)": 1.03, "r²SCAN-D4": 1.05, "B2GP-PLYP-D3(BJ)": 0.92, "CCSD(T)": 0.81}, {"member": "e⁻ + GaMe(OH)2 → Ga(OH)2 + CH3⁻", "ωB97M-V": 3.19, "PBE0-D3(BJ)": 3.21, "r²SCAN-D4": 3.09, "B2GP-PLYP-D3(BJ)": 3.25, "CCSD(T)": 3.24}], "agreement": {"margin": 0.05, "all methods": {"on_each_member's_sign": {"agree": 3, "disagree": 0}, "on_each_pair's_order": {"agree": 3, "disagree": 0}}, "PBE0-D3(BJ) against ωB97M-V": {"on_each_member's_sign": {"agree": 3, "disagree": 0}, "on_each_pair's_order": {"agree": 3, "disagree": 0}, "mean_difference": 0.103, "mean_absolute_difference_as_percent_of_the_mean_size": 4.7, "mean_absolute_difference_in_changes_between_members_as_percent_of_their_mean_size": 8.8}, "r²SCAN-D4 against ωB97M-V": {"on_each_member's_sign": {"agree": 3, "disagree": 0}, "on_each_pair's_order": {"agree": 3, "disagree": 0}, "mean_difference": 0.05, "mean_absolute_difference_as_percent_of_the_mean_size": 5.3, "mean_absolute_difference_in_changes_between_members_as_percent_of_their_mean_size": 14.6}, "B2GP-PLYP-D3(BJ) against ωB97M-V": {"on_each_member's_sign": {"agree": 3, "disagree": 0}, "on_each_pair's_order": {"agree": 3, "disagree": 0}, "mean_difference": 0.08, "mean_absolute_difference_as_percent_of_the_mean_size": 3.6, "mean_absolute_difference_in_changes_between_members_as_percent_of_their_mean_size": 2.5}, "CCSD(T) against ωB97M-V": {"on_each_member's_sign": {"agree": 3, "disagree": 0}, "on_each_pair's_order": {"agree": 3, "disagree": 0}, "mean_difference": 0.0167, "mean_absolute_difference_as_percent_of_the_mean_size": 1.1, "mean_absolute_difference_in_changes_between_members_as_percent_of_their_mean_size": 2.5}}}, {"quantity": "the threshold at 0 K of dissociative ionisation, in eV", "methods_and_checks": ["A threshold is the least energy that an electron has to bring for the parts at rest, with no barrier or resonance calculated, and a negative one means that the step gives out energy. Single points in PySCF, in a triple-zeta basis with diffuse functions (quadruple zeta for CCSD(T)), on ωB97X-D3(BJ) structures, with a shared spin–orbit shift and, unless the value is vertical, zero-point energy. A member may never have been made. Each ion has the lowest form that any start reached. Other isomers weren't searched for, and may lie lower. The check that follows covers only the members that are marked as within it. On 16 measured thresholds of dissociative ionisation (of halomethanes, three hydrides and three carbonyls), ωB97M-V is off by a mean of 0.25 eV (2.1%), which passes the limit of 3% that was set beforehand, as do its trends."], "members": [{"member": "e⁻ + GaMe → Ga⁺ + CH3 + 2 e⁻", "ωB97M-V": 8.59, "PBE0-D3(BJ)": 8.64, "r²SCAN-D4": 8.66, "B2GP-PLYP-D3(BJ)": 8.58, "CCSD(T)": 8.64}, {"member": "e⁻ + GaMe(OH) → Ga(OH)⁺ + CH3 + 2 e⁻", "ωB97M-V": 10.48, "PBE0-D3(BJ)": 10.45, "r²SCAN-D4": 10.42, "B2GP-PLYP-D3(BJ)": 10.44, "CCSD(T)": 10.53}, {"member": "e⁻ + GaMe(OH)2 → Ga(OH)2⁺ + CH3 + 2 e⁻", "ωB97M-V": 11.02, "PBE0-D3(BJ)": 10.94, "r²SCAN-D4": 10.87, "B2GP-PLYP-D3(BJ)": 10.94, "CCSD(T)": 11.06}], "agreement": {"margin": 0.05, "all methods": {"on_each_member's_sign": {"agree": 3, "disagree": 0}, "on_each_pair's_order": {"agree": 3, "disagree": 0}}, "PBE0-D3(BJ) against ωB97M-V": {"on_each_member's_sign": {"agree": 3, "disagree": 0}, "on_each_pair's_order": {"agree": 3, "disagree": 0}, "mean_difference": -0.02, "mean_absolute_difference_as_percent_of_the_mean_size": 0.5, "mean_absolute_difference_in_changes_between_members_as_percent_of_their_mean_size": 5.3}, "r²SCAN-D4 against ωB97M-V": {"on_each_member's_sign": {"agree": 3, "disagree": 0}, "on_each_pair's_order": {"agree": 3, "disagree": 0}, "mean_difference": -0.0467, "mean_absolute_difference_as_percent_of_the_mean_size": 0.9, "mean_absolute_difference_in_changes_between_members_as_percent_of_their_mean_size": 9.1}, "B2GP-PLYP-D3(BJ) against ωB97M-V": {"on_each_member's_sign": {"agree": 3, "disagree": 0}, "on_each_pair's_order": {"agree": 3, "disagree": 0}, "mean_difference": -0.0433, "mean_absolute_difference_as_percent_of_the_mean_size": 0.4, "mean_absolute_difference_in_changes_between_members_as_percent_of_their_mean_size": 2.9}, "CCSD(T) against ωB97M-V": {"on_each_member's_sign": {"agree": 3, "disagree": 0}, "on_each_pair's_order": {"agree": 3, "disagree": 0}, "mean_difference": 0.0467, "mean_absolute_difference_as_percent_of_the_mean_size": 0.5, "mean_absolute_difference_in_changes_between_members_as_percent_of_their_mean_size": 0.4}}}, {"quantity": "the threshold at 0 K of dissociative attachment, with the electron on what remains, in eV", "methods_and_checks": ["A threshold is the least energy that an electron has to bring for the parts at rest, with no barrier or resonance calculated, and a negative one means that the step gives out energy. Single points in PySCF, in a triple-zeta basis with diffuse functions (quadruple zeta for CCSD(T)), on ωB97X-D3(BJ) structures, with a shared spin–orbit shift and, unless the value is vertical, zero-point energy. A member may never have been made. Each ion has the lowest form that any start reached. Other isomers weren't searched for, and may lie lower. Thresholds of attachment aren't checked against measurements."], "members": [{"member": "e⁻ + GaMe → Ga⁻ + CH3", "note": "One determinant may give only part of the spin–orbit lowering of the free Ga⁻, so thresholds that produce it may be too high.", "ωB97M-V": 2.49, "PBE0-D3(BJ)": 2.27, "r²SCAN-D4": 2.07, "B2GP-PLYP-D3(BJ)": 2.46, "CCSD(T)": 2.41}, {"member": "e⁻ + GaMe(OH)2 → Ga(OH)2⁻ + CH3", "ωB97M-V": 1.15, "PBE0-D3(BJ)": 1.19, "r²SCAN-D4": 1.03, "B2GP-PLYP-D3(BJ)": 1.18, "CCSD(T)": 1.19}], "agreement": {"margin": 0.05, "all methods": {"on_each_member's_sign": {"agree": 2, "disagree": 0}, "on_each_pair's_order": {"agree": 1, "disagree": 0}}, "PBE0-D3(BJ) against ωB97M-V": {"on_each_member's_sign": {"agree": 2, "disagree": 0}, "on_each_pair's_order": {"agree": 1, "disagree": 0}, "mean_difference": -0.09, "mean_absolute_difference_as_percent_of_the_mean_size": 7.1, "mean_absolute_difference_in_changes_between_members_as_percent_of_their_mean_size": 19.4}, "r²SCAN-D4 against ωB97M-V": {"on_each_member's_sign": {"agree": 2, "disagree": 0}, "on_each_pair's_order": {"agree": 1, "disagree": 0}, "mean_difference": -0.27, "mean_absolute_difference_as_percent_of_the_mean_size": 14.8, "mean_absolute_difference_in_changes_between_members_as_percent_of_their_mean_size": 22.4}, "B2GP-PLYP-D3(BJ) against ωB97M-V": {"on_each_member's_sign": {"agree": 2, "disagree": 0}, "on_each_pair's_order": {"agree": 1, "disagree": 0}, "mean_difference": 0.0, "mean_absolute_difference_as_percent_of_the_mean_size": 1.6, "mean_absolute_difference_in_changes_between_members_as_percent_of_their_mean_size": 4.5}, "CCSD(T) against ωB97M-V": {"on_each_member's_sign": {"agree": 2, "disagree": 0}, "on_each_pair's_order": {"agree": 1, "disagree": 0}, "mean_difference": -0.02, "mean_absolute_difference_as_percent_of_the_mean_size": 3.3, "mean_absolute_difference_in_changes_between_members_as_percent_of_their_mean_size": 9.0}}}]}